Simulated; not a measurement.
{"formula": "Ba(IO3)2", "space_group": "C2/c", "property": "Bader charges", "method": {"name": "r²SCAN, with Bader's analysis of the density", "program": "our DFT code", "known_error": "In our tests on over 100 crystals, our DFT code's and VASP's mean charges of an element differed by 0.01 e in the median, and by about 0.3 e at most, in perchlorates, where our DFT code's match a calculation with all the electrons."}, "notes": ["A Bader charge is not an oxidation state: in a salt it's usually smaller, and in an alloy it also counts how the atoms share the space.", "Our own script averages the atoms' charges, and gives any maximum of the density on a bond between two like atoms of a non-metal or metalloid to those atoms.", "The values leave out spin–orbit coupling.", "The remaining notes are on the crystal's structure and ground state.", "The gap in r²SCAN is typically 20 to 30% too narrow, by our tests."], "structure": {"cell": {"a": 12.508, "b": 8.077, "c": 8.496, "beta": 128.44}, "sites": [["Ba", "4e", 0, 0.1386, 0.25], ["I", "8f", 0.1822, 0.4703, 0.6934], ["O", "8f", 0.0834, 0.3416, 0.0783], ["O", "8f", 0.1465, 0.055, 0.6506], ["O", "8f", 0.1842, 0.3991, 0.4926]], "relaxed_in": "r²SCAN", "starting_structure": "a calculated one from the Materials Project"}, "values": {"mean_charges_e": {"Ba": 1.7, "I": 2.65, "O": -1.17}, "mean_basin_volumes_Å3": {"Ba": 24.2, "I": 18.6, "O": 16.5}}, "ground_state": {"method": "r²SCAN", "program": "our DFT code", "energy_above_hull_meV_per_atom": 0, "magnetic_order": "none"}, "notes_on_the_results": {"notes": ["The basins leave out 5% of the cell, where the density is under 0.001 electrons per bohr³."]}, "run_times": {"this_property": ["Our DFT code, r²SCAN single point with Bader charges (18 atoms, 5×5×5 k-mesh): 12 s on 16 vCPUs (AMD EPYC)."]}}